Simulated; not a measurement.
{"formula": "CePuPBr2", "space_group": "P3m1", "property": "magnetic ordering temperature, exchange couplings and magnons", "method": {"name": "r²SCAN linear response, with a classical Monte Carlo", "program": "The DFT code and UppASD 6.0.2", "known_error": "Our tests had too few crystals with such spins to give its error, but a weak ferromagnet's temperature can be over ten times too high."}, "notes": ["These values belong to the calculated collinear order, which may well not be the real one, and another order would have others.", "Because of the f moments of Ce and Pu, none of the figures below is given as a value.", "The spins are turned slightly, with all the electrons free to relax, and the energy is mapped on E = −Σ J e·e over pairs of unit vectors, so a positive J favours parallel spins.", "The response is on a k-mesh of 576 points, with 62 empty bands and a smearing of 0.1 eV.", "The Curie–Weiss temperature is much rougher than an ordering temperature, and can have the wrong sign where couplings compete.", "The remaining notes are on the crystal's structure and ground state.", "r²SCAN leaves the 4f electron of trivalent Ce at the Fermi level, which can make an insulator a metal. A partly filled 4f shell has several states in r²SCAN, and a calculation can end in one that is up to 0.1 eV per atom above the lowest.", "A partly filled 5f shell has several states in r²SCAN, and a calculation can end in one that is up to 0.1 eV per atom above the lowest, with another gap and another ranking of the magnetic orders. In our tests, r²SCAN's volumes for metals with moments on plutonium ran from 6% too small to 10% too large.", "The ground state's moments on plutonium are the spins alone, without the orbital moments that spin–orbit coupling brings. The real moments on plutonium, and their order, may be quite different, and in many such metals they vanish.", "DFT can miss strong correlation in the 5f bands of plutonium, so the real states at the Fermi level may be quite different.", "Without a U, r²SCAN+rVV10 can turn an insulating oxide or halide with moments into a metal.", "r²SCAN+rVV10 can give a metal moments that are too large, or that the real one lacks, and can choose the wrong order."], "caution": "Some of these results are doubtful; see the notes after them.", "structure": {"cell": {"a": 4.104, "c": 10.025}, "sites": [["Ce", "1a", 0, 0, 0], ["Pu", "1b", "1/3", "2/3", 0.3222], ["P", "1c", "2/3", "1/3", 0.1643], ["Br", "1a", 0, 0, 0.505], ["Br", "1b", "1/3", "2/3", 0.8127]], "relaxed_in": "r²SCAN+rVV10", "starting_structure": "a calculated one from the Open Quantum Materials Database"}, "values": {"curie_temperature_K": null}, "ground_state": {"method": "r²SCAN+rVV10", "program": "dft", "energy_above_hull_meV_per_atom": 0, "magnetic_order": "ferrimagnetic", "kind_of_order_is_decided_in_this_method": false}, "notes_on_the_results": {"notes": ["An oxide or a halide without a gap is often a false metal, whose couplings can be far from the real crystal's.", "In this calculation it is a metal. Its spins are Ce 1.07 and Pu 5.50 μB, with what they induce around them. Spin–orbit coupling is left out, and the functional describes the f moments of Ce and Pu badly, so what follows may be far from the truth.", "The chief couplings in meV, each with the first atom's number of such neighbours and how their spins lie: Ce–Pu +1.6 (3 at 4.01 Å, opposed), +1.6 (3 at 5.73 Å, opposed), −0.43 (6 at 7.05 Å, opposed), +0.02 (3 at 8.28 Å, opposed); Ce–Ce +5.6 (6 at 4.10 Å, parallel); Pu–Pu +25.4 (6 at 4.10 Å, parallel).", "All of one atom's couplings add up to: Ce +30.2, Pu +153 meV. In such a sum each counts as positive where it favours this order. The model fades them out between 7 and 14 Å, and each sum is of the faded ones, though the chief couplings are given whole. In the model, parallel spins lie 6.2 meV per spin below this order, with the structure held.", "Cooled in UppASD, the model ends in a spiral or canted state, 6.2 meV per spin below this order. That gain is 11.9% of the cooled state's energy. In that state the Ce–Pu pairs at 4.01 Å that are opposed in this order have a mean cosine of +1.00, and the Ce–Pu pairs at 5.73 Å that are opposed in this order have a mean cosine of +1.00.", "In a classical Monte Carlo (UppASD) the cooled state orders at 317 K, against 616 K in mean field. That state isn't the collinear order that was calculated. Couplings from small turns may not hold so far from the calculated order, so they suggest only that turning some spins would lower it. In one direction its order has next to no stiffness, since its layers or chains are hardly coupled or since couplings cancel, and a lone layer or chain of such spins never quite orders. So the Monte Carlo's figure is only an estimate: the temperature at which the order spreads across the finite sample that was simulated, or across one of its layers. Whether and where the real crystal orders would depend on its anisotropy and on quantum fluctuations, which are left out. The Curie–Weiss temperature is +607 K. In a ferrimagnet the Curie–Weiss temperature describes only the susceptibility far above the transition, and says little about the transition itself.", "The remaining notes are on the crystal's structure and ground state.", "The magnetic order is undecided, since the states that were compared may fill their orbitals differently.", "An earlier run with moments ended about 31 meV per atom below the ground state that is given, in a state of the electrons that the final runs didn't find again. So the crystal's energy is probably too high by about that, and the differences between its magnetic orders are in doubt.", "Spin–orbit coupling takes the ground state's density of states at the Fermi level from 0.46 to 0.69 per eV per atom. So large a change may come from a sharp peak, and is then unreliable."]}, "run_times": {"this_property": ["r²SCAN single point (5 atoms, 144 k-points, spin-polarised, light settings): 1.9 min on 4 vCPUs (Intel Xeon).", "r²SCAN single point with exchange couplings (5 atoms, 576 k-points, spin-polarised): 8.7 min on 16 vCPUs (Intel Xeon).", "UppASD, classical Heisenberg Monte Carlo temperature scan with the model's ground state (2 spins and 149 couplings per cell, supercells of some thousands of spins): 33 s on 16 vCPUs (Intel Xeon).", "Together these used 2.6 vCPU-hours."]}}